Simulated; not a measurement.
{"formula": "NaCuGa2Se4", "space_group": "I-4", "property": "orbital make-up of the electronic states", "method": {"name": "r²SCAN, with Löwdin's projections of the states", "program": "our DFT code", "known_error": "In our tests on 61 crystals, our DFT code and VASP agreed within 0.05 eV on a centre and 1 point on a share nine times in ten, but another choice of orbitals often changes a share by 10 to 60% of itself, and typically moves a centre by 0.1 eV, or by 0.3 for an early metal's d and 0.7 for a metal's p."}, "notes": ["Our DFT code projects the states on free atoms' orbitals, made orthogonal by Löwdin's method, and our own script averages over energy, so counts and shares are approximate.", "A shell's centre is the mean energy of the middle 80% of its filled states, over all its element's atoms, and its marks are the means around their 10% and 90% points. Its count includes its share of the bonds, so a formally empty shell has one too.", "Energies are from the valence-band top, and states are counted down to −12 eV, or −17 for Ga 4s, Ga 4p and Se 4p. A shell may have gaps between its marks, so its centre is a mean and needn't be a level. Weight in a distant band can pull a mark far out, and the centre too.", "The shares of the highest filled and the lowest empty state are means over any states that are degenerate with them. Those within 0.3 eV can differ, since a flatter band nearby can outweigh that state.", "These states are calculated without spin–orbit coupling, which would split Se 4p.", "The remaining notes are on the crystal's structure and ground state.", "r²SCAN puts Cu's and Ag's filled d levels too high, so such a compound's gap is typically 0.6 to 1.1 eV too narrow, and can close."], "caution": "Some of these results are doubtful; see the notes after them.", "structure": {"cell": {"a": 5.947, "c": 10.941}, "sites": [["Na", "2a", 0, 0, 0], ["Cu", "2c", 0, 0.5, 0.25], ["Ga", "2b", 0, 0, 0.5], ["Ga", "2d", 0, 0.5, 0.75], ["Se", "8g", 0.2253, 0.2286, 0.6353]], "relaxed_in": "r²SCAN", "starting_structure": "a calculated one from the Open Quantum Materials Database"}, "values": {"filled_shells": {"Cu 3d": {"electrons_per_atom": 9.8, "centre_eV": -1.24, "lower_mark_eV": -2.8, "upper_mark_eV": -0.4}, "Ga 4s": {"electrons_per_atom": 1.0, "centre_eV": -7.48, "lower_mark_eV": -13.6, "upper_mark_eV": -4.5}, "Ga 4p": {"electrons_per_atom": 1.7, "centre_eV": null, "lower_mark_eV": null, "upper_mark_eV": -1.9}, "Se 4p": {"electrons_per_atom": 4.7, "centre_eV": -2.87, "lower_mark_eV": -5.6, "upper_mark_eV": -0.8}}, "shares_within_0.3_eV_of_the_valence_band_top_percent": {"Cu 3d": 50, "Se 4p": 44, "Ga 4p": 2, "the rest": 3}, "shares_within_0.3_eV_of_the_conduction_band_bottom_percent": {"Ga 4s": 27, "Se 4p": 24, "Cu 3d": 3, "the rest": 46}, "shares_of_the_highest_filled_state_percent": {"Se 4p": 52, "Cu 3d": 44, "the rest": 3}, "shares_of_the_lowest_empty_state_percent": {"Ga 4s": 28, "Se 4p": 17, "Cu 3d": 2, "the rest": 53}}, "ground_state": {"method": "r²SCAN", "program": "our DFT code", "energy_above_hull_meV_per_atom": 54, "magnetic_order": "none"}, "notes_on_the_results": {"notes": ["Part of Ga 4p lies far down, among the s bands, which pull its lower mark down to −13.1 eV, and can pull its centre too, which comes out at −5.85 eV, so neither is given as a value.", "The rest of the states lies in shells that aren't named, such as most elements' outer s, or in no orbital, as between the atoms. At the conduction-band bottom it is so large that the named shells are a poor description. Most metals' empty p shells aren't projected on, so their neighbours' counts and shares take in part of that weight."]}, "run_times": {"this_property": ["Our DFT code, r²SCAN single point with density of states (8 atoms, 5×5×5 k-mesh, 11×11×11 k-mesh for the density of states): 45 s on 16 vCPUs (Intel Xeon)."]}}